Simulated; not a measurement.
{"formula": "Sr6Si2O", "space_group": "P2_1/c", "property": "elastic stiffness", "method": {"name": "r²SCAN, from the stresses under strains of about 1% with the atoms relaxed, at 0 K", "program": "dft", "known_error": "In our tests of r²SCAN on semiconductors and insulators without moments, the bulk modulus was typically 6% from the measured one (167 crystals), and the shear modulus 4%, mostly too high (57). The strained cells have tetrahedra with Blöchl's correction."}, "notes": ["The constants are the independent ones, in Voigt's notation, with x along a and y in the plane of a and b.", "The first three moduli are a polycrystal's, as Hill's means of Reuss's and Voigt's bounds, and they give the sound speeds and the Debye temperature. The hydrostatic bulk modulus is a single crystal's, in the limit of zero pressure. The minimum conductivity is Cahill's estimate of what vibrations alone would carry in the same solid fully disordered, at high temperature, and isn't the crystal's.", "An elastically stable crystal can still have unstable vibrations."], "caution": "The crystal's structure or ground state is in some doubt; see the notes after the results.", "values": {"bulk_modulus_GPa": 29.0, "shear_modulus_GPa": 20.0, "young_modulus_GPa": 48.7, "poisson_ratio": 0.22, "elastically_stable": true, "elastic_constants_GPa": {"C11": 58.1, "C12": 19.9, "C13": 21.1, "C22": 36.2, "C23": 17.0, "C33": 58.9, "C44": 27.7, "C55": 22.8, "C66": 21.9, "C15": -0.3, "C25": -1.2, "C35": 1.0, "C46": -0.4}, "density_g_per_cm3": 3.5, "hydrostatic_bulk_modulus_GPa": 28.1, "bulk_modulus_bounds_GPa": [28.1, 29.9], "shear_modulus_bounds_GPa": [19.1, 20.8], "universal_anisotropy_index": 0.51, "bulk_over_shear_modulus": 1.45, "young_moduli_along_x_y_z_GPa": [44.4, 27.4, 47.9], "linear_compressibilities_along_x_y_z_per_TPa": [7.38, 19.5, 8.69], "longitudinal_sound_speed_km_per_s": 3.99, "transverse_sound_speed_km_per_s": 2.39, "mean_sound_speed_km_per_s": 2.64, "debye_temperature_K": 249, "minimum_lattice_thermal_conductivity_W_per_m_K": 0.49}, "structure": {"cell": {"a": 7.205, "b": 7.627, "c": 12.574, "beta": 124.84}, "sites": [["Sr", "4e", 0.1511, 0.0254, 0.2421], ["Sr", "4e", 0.2358, 0.7052, 0.0486], ["Sr", "4e", 0.3409, 0.1868, 0.0482], ["Si", "4e", 0.2692, 0.0672, 0.7503], ["O", "2a", 0, 0, 0]], "relaxed_in": "r²SCAN", "starting_structure": "a calculated one from the Alexandria database"}, "ground_state": {"method": "r²SCAN", "program": "dft", "energy_above_hull_meV_per_atom": 72, "magnetic_order": "none", "kind_of_order_is_decided_in_this_method": false}, "notes_on_the_results": {"notes": ["The remaining notes are on the crystal's structure and ground state.", "A rougher run with a net moment of 2 μB held in the primitive cell lay 6.3 meV per atom lower, so a state with moments probably lies lower.", "In r²SCAN, a gap as narrow as this crystal's is often half the real one, or less."]}, "run_times": {"this_property": ["r²SCAN relaxation in a fixed cell for the elastic constants, 9 runs (18 atoms, 630 k-points): from 63 s (4 steps) to 2.5 min (5 steps) on 16 vCPUs (AMD EPYC), summing to 15 min.", "r²SCAN single point for the elastic constants (18 atoms, 630 k-points): 49 s on 16 vCPUs (AMD EPYC).", "Together these used 4.3 vCPU-hours."]}}